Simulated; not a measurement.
{"subject": "A step of wet etching: the Ge–Si bond of Ge(SiH₃)(OH)₂–SiH₃, attacked in water by HF, with 2 further water molecules", "context": "The cluster is a free molecule that stands for one site of SiGe, with no lattice to hold it. The etchant is met in dilute HF. Clusters and etchants are crossed systematically, so this needn't be a workable etch, and one step's rate isn't a film's etch rate.", "cluster_smiles": "[OH][Ge:1]([OH])([SiH3])[SiH3:2]", "etchant_smiles": "[FH:3]", "numbered_atoms": "1 is the centre, 2 leaves it, and 3 or an atom like it attacks. Protons on N, O, S and halogens are free to move, so the names are of the starting forms.", "total_charge": 0, "method": {"search": "A learned potential (OrbMol-v2), with a correction for the solvent that we fitted to DFT, searched at random for the complexes, intermediates and saddles, with protons passing directly or by way of the other molecules. It kept only paths on which the named etchant breaks the named bond, though a water may bind the centre too, and which leave the cluster's other bonds whole. So an attack by another of the molecules, on another bond or on a capping group may be faster. Most of that search ran on a quicker network that we taught to copy the potential, which then refined the lowest. All structures are closed shells, so no path by way of radicals, or of the solid's own electrons and holes, was searched.", "structures_and_vibrations": "B3LYP-D4 in PySCF, in a C-PCM continuum of water with SMD's radii (but at least 2 Å for metals), then converged the lowest candidates, followed each saddle downhill to both its ends by relaxations in short steps, and gave the vibrations, by differences of its forces. Its basis is def2-SVP on H to F, and def2-TZVP on heavier atoms without the main groups' f functions, with diffuse functions on N, chalcogens and halogens. Every structure, vibration and energy here is from DFT or beyond. ", "energies": "Final energies are single points by PySCF, in the def2-TZVPD basis with density fitting, in SMD's continuum of water at 25 °C, with SMD18's radii for Br and I and at least 2 Å for each metal. Elements past Kr have def2's scalar-relativistic core potentials, and there is no other relativity, no spin–orbit coupling and no counterpoise correction. The second continuum is C-PCM, with 1.2 times the van der Waals radii (1.32 Å for H, and at least 2.4 Å for metals) and no surface tensions. The values in a vacuum are on the same structures. There most ions with two or more negative charges don't bind their last electrons, which only the basis holds in. CCSD(T) is a composite estimate of its basis limit in a vacuum, with ωB97M-V's solvation energy added: Hartree–Fock in quadruple zeta, MP2's correlation extrapolated from triple and quadruple zeta (both by PySCF), and Psi4's DLPNO-CCSD(T) less its local MP2 in triple zeta, with its normal cut-offs, but for a tight one on pairs and looser ones on triples. The bases are jun-cc-pV(n+d)Z for H, B to F and Al to Cl, cc-pwCVnZ for the d block, and aug-cc-pwCVnZ less its highest diffuse shell for the heavier p block, with core potentials from Cu on. The d block's outer cores and the heavier p block's d shells are correlated, and other cores are frozen. On 14 small reactions of ours, the local approximation was 0.014 eV (0.6% of their mean size) from canonical CCSD(T) on average, and at most 0.04 eV (3%), and bound every complex a little too weakly.", "charges_and_bond_orders": "Charges, Wiberg's bond orders (both in intrinsic atomic orbitals) and frontier levels are ωB97M-V's in SMD. Atoms are numbered by their lines in that point's own structure, and angles are in degrees.", "free_energies": "A free energy adds to each method's energy the zero-point and thermal terms of a rigid rotor and harmonic oscillator, with Grimme's free-rotor entropy for soft modes, at 1 mol/L. Each state is the lowest arrangement that was found for it, with no symmetry number or entropy of conformers, so values are for one bond. Changes of conformer and of hydrogen bonds, the moves of protons away from an intermediate's centre or within the reactants' and products' complexes, and a metal's uptake of water are all taken to be fast.", "barriers_and_rates": "The barrier is the largest rise in free energy along the path, from the separate reactants, their complex, or any intermediate that is reached before that rise's top. B3LYP-D4, with estimated thermal terms, judges which minima off the path are so reached. But where such a minimum seemed deep enough to raise the barrier, and its way in lay within about 30 kJ/mol of that top, ωB97M-V at 25 °C settles it for all methods. Every method's barrier is along the path that is lowest by ωB97M-V, which needn't be its own lowest. Rates are Eyring's, with no tunnelling or recrossing. The continuum is that of pure water at 25 °C at every temperature, which is a rough stand-in for a hot or concentrated bath, and its own entropy is counted in the energy. Bringing molecules together costs a gas's entropy here, so a barrier from the separate reactants probably grows too fast with temperature, by roughly 15 kJ/mol in 100 K, and these rates give no reliable activation energy."}, "known_errors": "These calculations missed their check against measurements, in every method. On 31 measured rates of molecules in water, ωB97M-V's barriers are 13 kJ/mol (17%) off on average, which is over a hundredfold in rate. It orders 49 of 53 clearly different pairs of molecules' rates rightly, but its differences are about as far off as the measured ones are large. Against 19 etch rates of Si, Ge and their compounds, each taken as one site's barrier, it's 27 kJ/mol (30%) off, and orders only 16 of 21 clear pairs rightly, so it doesn't predict selectivities. Its 22 activation energies are 30 kJ/mol (51%) too low on average. No molecule tested an oxidation, fluoride's attack on Si, or any bond of Si or Ge but Si–O, and nothing tested HfO₂, ZrO₂, a low-k film or any III–V compound but AlN. For bonds of Ge, ωB97M-V rightly makes SiGe slower than Si in TMAH, but with a barrier 40 kJ/mol (46%) too high. That of Ge in H₂O₂ is 57 (83%) too high, which wrongly makes it slower than Si there, though it really etches far faster. In our own tests, three new searches in place of the one, with an earlier and less thorough way of following them up, moved 102 barriers by 4 kJ/mol (6%) on average, 13 of them by over 10, and by at most 26. Converging and vibrating the structures again in a triple-zeta basis on every atom moved 21 smaller cases' barriers by 1.2 kJ/mol (1.4%) on average, and by at most 4. The forces leave out the grid's response. Adding it, on a finer grid, moved 34 structures' free energies by 0.3 kJ/mol on average (0.4% of a typical barrier), and by at most 3.", "separate_reactants": {"about": "The zero of every level is the cluster alone at 1 mol/L, and the etchant together with its waters at 1 mol/L, each in the continuum.", "cluster": {"centre": "Ge2", "centre's_charge": 0.85, "centre's_neighbours": [{"atoms": "Ge2–Si5", "group": "SiH₃, which leaves", "length_ang": 2.409, "bond_order": 0.93, "charge": 0.41}, {"atoms": "Ge2–O1", "group": "OH", "length_ang": 1.83, "bond_order": 0.74, "charge": -0.89, "hydrogen_bonds_accepted": 0, "angle_from_the_leaving_atom": 109}, {"atoms": "Ge2–O3", "group": "OH", "length_ang": 1.83, "bond_order": 0.74, "charge": -0.89, "hydrogen_bonds_accepted": 0, "angle_from_the_leaving_atom": 110}, {"atoms": "Ge2–Si4", "group": "SiH₃", "length_ang": 2.398, "bond_order": 0.96, "charge": 0.44, "angle_from_the_leaving_atom": 123}], "highest_filled_eV": -9.511, "lowest_empty_eV": 0.824}, "etchant_with_its_waters": {"molecules": "HF + 2 H₂O", "highest_filled_eV": -11.916}}, "mechanism": "direct: no adduct of the new group was found to lie on the path", "lowest_path_found": [{"point": "the reactants' complex", "molecules": "GeSi₂H₈O₂ + HF + 2 H₂O", "free_energy_at_25_C_kJ_per_mol": {"ωB97M-V": 20.3, "PBE0-D3(BJ)": 16.4, "r²SCAN-D4": 15.8, "LC-ωPBE-D3(BJ)": 21.3, "ωB97M-V in C-PCM": 18.0}, "energy_without_thermal_terms_by_ωB97M-V_kJ_per_mol": -35.8, "centre": "Ge2", "centre's_charge": 0.83, "centre's_neighbours": [{"atoms": "Ge2–Si5", "group": "SiH₃, which leaves", "length_ang": 2.404, "bond_order": 0.95, "charge": 0.44}, {"atoms": "Ge2–O1", "group": "OH", "length_ang": 1.837, "bond_order": 0.73, "charge": -0.84, "hydrogen_bonds_accepted": 1, "angle_from_the_leaving_atom": 103}, {"atoms": "Ge2–O3", "group": "OH", "length_ang": 1.839, "bond_order": 0.72, "charge": -0.81, "hydrogen_bonds_accepted": 1, "angle_from_the_leaving_atom": 109}, {"atoms": "Ge2–Si4", "group": "SiH₃", "length_ang": 2.405, "bond_order": 0.95, "charge": 0.45, "angle_from_the_leaving_atom": 124}]}, {"point": "saddle 1", "what": "Between the two ends of its descents, Ge2–F6 forms, Ge2–Si5 breaks, H18 moves from F6 to O7 and H19 moves from O7 to O8.", "unstable_mode_per_cm": "45i", "that_mode_mostly_changes": ["Ge2–Si5"], "free_energy_at_25_C_kJ_per_mol": {"ωB97M-V": 157.8, "PBE0-D3(BJ)": 157.2, "r²SCAN-D4": 148.2, "LC-ωPBE-D3(BJ)": 174.0, "ωB97M-V in C-PCM": 171.1}, "energy_without_thermal_terms_by_ωB97M-V_kJ_per_mol": 106.4, "centre": "Ge2", "centre's_charge": 1.34, "centre's_neighbours": [{"atoms": "Ge2–Si5", "group": "SiH₃, which leaves", "length_ang": 3.701, "bond_order": 0.07, "charge": -0.27}, {"atoms": "Ge2–O1", "group": "OH", "length_ang": 1.789, "bond_order": 0.79, "charge": -0.87, "hydrogen_bonds_accepted": 0, "angle_from_the_leaving_atom": 95}, {"atoms": "Ge2–O3", "group": "OH", "length_ang": 1.804, "bond_order": 0.73, "charge": -0.81, "hydrogen_bonds_accepted": 1, "angle_from_the_leaving_atom": 62}, {"atoms": "Ge2–Si4", "group": "SiH₃", "length_ang": 2.392, "bond_order": 0.91, "charge": 0.45, "angle_from_the_leaving_atom": 74}, {"atoms": "Ge2–F6", "group": "F", "length_ang": 1.811, "bond_order": 0.57, "charge": -0.57, "hydrogen_bonds_accepted": 1, "angle_from_the_leaving_atom": 157}], "other_changing_bonds": [{"atoms": "O7–H19", "length_ang": 1.471, "bond_order": 0.22}, {"atoms": "O8–H19", "length_ang": 1.05, "bond_order": 0.61}]}, {"point": "intermediate 1", "what": "an intermediate with the bond broken and a new group on the centre", "molecules": "GeSiH₅O₂F + SiH₃⁻ + H₃O⁺ + H₂O", "free_energy_at_25_C_kJ_per_mol": {"ωB97M-V": 146.8, "PBE0-D3(BJ)": 142.2, "r²SCAN-D4": 132.6, "LC-ωPBE-D3(BJ)": 159.6, "ωB97M-V in C-PCM": 156.0}, "energy_without_thermal_terms_by_ωB97M-V_kJ_per_mol": 102.7, "centre": "Ge2", "centre's_charge": 1.37, "centre's_neighbours": [{"atoms": "Ge2–Si5", "group": "SiH₃, which leaves", "length_ang": 4.117, "bond_order": 0, "charge": -0.21}, {"atoms": "Ge2–O1", "group": "OH", "length_ang": 1.784, "bond_order": 0.78, "charge": -0.82, "hydrogen_bonds_accepted": 1, "angle_from_the_leaving_atom": 47}, {"atoms": "Ge2–O3", "group": "OH", "length_ang": 1.801, "bond_order": 0.75, "charge": -0.83, "hydrogen_bonds_accepted": 1, "angle_from_the_leaving_atom": 124}, {"atoms": "Ge2–Si4", "group": "SiH₃", "length_ang": 2.395, "bond_order": 0.91, "charge": 0.44, "angle_from_the_leaving_atom": 71}, {"atoms": "Ge2–F6", "group": "F", "length_ang": 1.792, "bond_order": 0.6, "charge": -0.59, "hydrogen_bonds_accepted": 0, "angle_from_the_leaving_atom": 127}], "imaginary_modes_counted_as_real_per_cm": ["11i"]}, {"point": "saddle 2", "what": "Between the two ends of its descents, H9 moves from O8 to O1 and H17 moves from O1 to Si5.", "unstable_mode_per_cm": "240i", "that_mode_mostly_changes": ["Si5–H17", "O1–H17"], "free_energy_at_25_C_kJ_per_mol": {"ωB97M-V": 147.6, "PBE0-D3(BJ)": 141.3, "r²SCAN-D4": 130.2, "LC-ωPBE-D3(BJ)": 158.8, "ωB97M-V in C-PCM": 155.4}, "energy_without_thermal_terms_by_ωB97M-V_kJ_per_mol": 105.5, "centre": "Ge2", "centre's_charge": 1.37, "centre's_neighbours": [{"atoms": "Ge2–Si5", "group": "SiH₃, which leaves", "length_ang": 4.12, "bond_order": 0, "charge": -0.16}, {"atoms": "Ge2–O1", "group": "OH", "length_ang": 1.779, "bond_order": 0.8, "charge": -0.83, "hydrogen_bonds_accepted": 1, "angle_from_the_leaving_atom": 45}, {"atoms": "Ge2–O3", "group": "OH", "length_ang": 1.801, "bond_order": 0.75, "charge": -0.83, "hydrogen_bonds_accepted": 1, "angle_from_the_leaving_atom": 129}, {"atoms": "Ge2–Si4", "group": "SiH₃", "length_ang": 2.394, "bond_order": 0.91, "charge": 0.44, "angle_from_the_leaving_atom": 72}, {"atoms": "Ge2–F6", "group": "F", "length_ang": 1.795, "bond_order": 0.59, "charge": -0.6, "hydrogen_bonds_accepted": 0, "angle_from_the_leaving_atom": 121}], "other_changing_bonds": [{"atoms": "O1–H9", "length_ang": 1.403, "bond_order": 0.26}, {"atoms": "O1–H17", "length_ang": 1.108, "bond_order": 0.53}, {"atoms": "Si5–H17", "length_ang": 2.017, "bond_order": 0.37}, {"atoms": "O8–H9", "length_ang": 1.074, "bond_order": 0.57}], "other_imaginary_modes_counted_as_real_per_cm": ["61i"]}, {"point": "the products' complex", "molecules": "GeSiH₅O₂F + SiH₄ + 2 H₂O", "free_energy_at_25_C_kJ_per_mol": {"ωB97M-V": -22.7, "PBE0-D3(BJ)": -5.3, "r²SCAN-D4": -19.0, "LC-ωPBE-D3(BJ)": -12.4, "ωB97M-V in C-PCM": -23.3}, "energy_without_thermal_terms_by_ωB97M-V_kJ_per_mol": -68.7, "centre": "Ge2", "centre's_charge": 1.37, "centre's_neighbours": [{"atoms": "Ge2–Si5", "group": "SiH₄, which leaves", "length_ang": 4.097, "bond_order": 0, "charge": 0.57}, {"atoms": "Ge2–O1", "group": "OH", "length_ang": 1.766, "bond_order": 0.85, "charge": -0.89, "hydrogen_bonds_accepted": 0}, {"atoms": "Ge2–O3", "group": "OH", "length_ang": 1.801, "bond_order": 0.73, "charge": -0.83, "hydrogen_bonds_accepted": 1}, {"atoms": "Ge2–Si4", "group": "SiH₃", "length_ang": 2.395, "bond_order": 0.92, "charge": 0.44}, {"atoms": "Ge2–F6", "group": "F", "length_ang": 1.799, "bond_order": 0.58, "charge": -0.6, "hydrogen_bonds_accepted": 0}]}], "barrier": {"at_25_C_kJ_per_mol": {"ωB97M-V": 157.8, "PBE0-D3(BJ)": 157.2, "r²SCAN-D4": 148.2, "LC-ωPBE-D3(BJ)": 174.0, "ωB97M-V in C-PCM": 171.1}, "range_over_the_methods_kJ_per_mol": 25.8, "that_range_as_percent_of_ωB97M-V's_barrier": 16, "by_ωB97M-V_it_runs": "from the separate reactants to saddle 1", "its_parts_by_ωB97M-V_kJ_per_mol": {"energy_in_a_vacuum": 133.8, "the_continuum": -27.3, "zero_point_energy": 1.4, "thermal_enthalpy": -1.6, "minus_T_times_entropy": 51.6}, "the_same_rise_by_the_structures'_B3LYP-D4_kJ_per_mol": 173.8}, "rates": [{"celsius": 25, "barrier_by_ωB97M-V_kJ_per_mol": 157.8, "log10_of_the_rate_per_second_with_1_mol_per_L_of_etchant": {"ωB97M-V": -14.9, "PBE0-D3(BJ)": -14.7, "r²SCAN-D4": -13.2, "LC-ωPBE-D3(BJ)": -17.7, "ωB97M-V in C-PCM": -17.2}, "log10_of_the_dilute_rate_constant_from_the_separate_reactants_by_ωB97M-V_L_per_mol_s": -14.9}, {"celsius": 80, "barrier_by_ωB97M-V_kJ_per_mol": 167.7, "log10_of_the_rate_per_second_with_1_mol_per_L_of_etchant": {"ωB97M-V": -11.9, "PBE0-D3(BJ)": -11.8, "r²SCAN-D4": -10.5, "LC-ωPBE-D3(BJ)": -14.3, "ωB97M-V in C-PCM": -13.9}}], "another_path": {"mechanism": "direct: no adduct of the new group was found to lie on the path", "points": ["the reactants' complex", {"point": "saddle 3", "what": "Between the two ends of its descents, Ge2–F6 forms, Ge2–Si5 breaks, H9 moves from O1 to Si5, H18 moves from F6 to O7, H19 moves from O7 to O8 and H20 moves from O8 to O1.", "unstable_mode_per_cm": "37i", "that_mode_mostly_changes": ["Ge2–Si5", "Si5–H9"], "free_energy_at_25_C_kJ_per_mol": {"ωB97M-V": 159.9, "PBE0-D3(BJ)": 158.6, "r²SCAN-D4": 150.3, "LC-ωPBE-D3(BJ)": 175.1, "ωB97M-V in C-PCM": 172.1}, "energy_without_thermal_terms_by_ωB97M-V_kJ_per_mol": 107.6, "centre": "Ge2", "centre's_charge": 1.35, "centre's_neighbours": [{"atoms": "Ge2–Si5", "group": "SiH₃, which leaves", "length_ang": 3.671, "bond_order": 0.07, "charge": -0.27}, {"atoms": "Ge2–O1", "group": "OH", "length_ang": 1.813, "bond_order": 0.71, "charge": -0.82, "hydrogen_bonds_accepted": 1, "angle_from_the_leaving_atom": 63}, {"atoms": "Ge2–O3", "group": "OH", "length_ang": 1.785, "bond_order": 0.81, "charge": -0.86, "hydrogen_bonds_accepted": 0, "angle_from_the_leaving_atom": 95}, {"atoms": "Ge2–Si4", "group": "SiH₃", "length_ang": 2.388, "bond_order": 0.92, "charge": 0.45, "angle_from_the_leaving_atom": 75}, {"atoms": "Ge2–F6", "group": "F", "length_ang": 1.811, "bond_order": 0.56, "charge": -0.57, "hydrogen_bonds_accepted": 1, "angle_from_the_leaving_atom": 158}], "other_changing_bonds": [{"atoms": "O1–H20", "length_ang": 1.466, "bond_order": 0.22}, {"atoms": "Si5–H9", "length_ang": 2.299, "bond_order": 0.17}, {"atoms": "O7–H19", "length_ang": 1.472, "bond_order": 0.22}, {"atoms": "O8–H19", "length_ang": 1.049, "bond_order": 0.61}, {"atoms": "O8–H20", "length_ang": 1.051, "bond_order": 0.6}], "other_imaginary_modes_counted_as_real_per_cm": ["58i"]}, "the products' complex"], "barrier_at_25_C_kJ_per_mol": {"ωB97M-V": 159.9, "PBE0-D3(BJ)": 158.6, "r²SCAN-D4": 150.3, "LC-ωPBE-D3(BJ)": 175.1, "ωB97M-V in C-PCM": 172.1}}, "other_minima": [{"point": "intermediate 2", "what": "an adduct", "molecules": "GeSi₂H₉O₂F + 2 H₂O", "free_energy_at_25_C_kJ_per_mol": {"ωB97M-V": 53.1, "PBE0-D3(BJ)": 56.8, "r²SCAN-D4": 46.8, "LC-ωPBE-D3(BJ)": 59.9, "ωB97M-V in C-PCM": 53.3}, "energy_without_thermal_terms_by_ωB97M-V_kJ_per_mol": -11.6, "centre": "Ge2", "centre's_charge": 0.88, "centre's_neighbours": [{"atoms": "Ge2–Si5", "group": "SiH₃, which leaves", "length_ang": 2.393, "bond_order": 0.94, "charge": 0.44}, {"atoms": "Ge2–O1", "group": "OH₂", "length_ang": 1.977, "bond_order": 0.49, "charge": -0.67, "hydrogen_bonds_accepted": 0, "angle_from_the_leaving_atom": 111}, {"atoms": "Ge2–O3", "group": "OH", "length_ang": 1.916, "bond_order": 0.6, "charge": -0.88, "hydrogen_bonds_accepted": 1, "angle_from_the_leaving_atom": 101}, {"atoms": "Ge2–Si4", "group": "SiH₃", "length_ang": 2.391, "bond_order": 0.94, "charge": 0.43, "angle_from_the_leaving_atom": 134}, {"atoms": "Ge2–F6", "group": "F", "length_ang": 2.019, "bond_order": 0.35, "charge": -0.71, "hydrogen_bonds_accepted": 0, "angle_from_the_leaving_atom": 86}]}], "net_reaction": {"about": "That bond's reaction with the neutral reagent, between separate molecules in the continuum with no explicit water, each at 1 mol/L but for water, which is pure. Against eight measured equilibria, ωB97M-V's net reactions are 28 kJ/mol (109%) too favourable for the four in which HF replaces a borate's OH, and 6 (47%) off on average for the rest. Against the NBS tables (Wagman et al., J. Phys. Chem. Ref. Data 11, Suppl. 2, 1982), ωB97M-V in SMD hydrates a lone HF 14 kJ/mol (43%) too weakly, and a water 4 kJ/mol (16%) too strongly, which by itself makes the side with HF too high.", "smiles": "F + [OH][Ge]([OH])([SiH3])[SiH3] >> [OH][Ge]([OH])([F])[SiH3] + [SiH4]", "free_energy_at_25_C_kJ_per_mol": {"ωB97M-V": -73.9, "PBE0-D3(BJ)": -56.6, "r²SCAN-D4": -72.8, "LC-ωPBE-D3(BJ)": -64.5, "CCSD(T)": -65.0, "ωB97M-V in C-PCM": -73.4}, "energy_without_thermal_terms_by_ωB97M-V_kJ_per_mol": -66.2}, "other_saddles_or_held_points": {"about": "These are the structures' own B3LYP-D4 energies, with no thermal terms, above the reactants' complex. None is on the paths above.", "list": [{"between": ["the reactants' complex", "intermediate 2"], "is_a_saddle": true, "energy_kJ_per_mol": 41.6, "changing_bonds_ang": ["Ge–F 2.78", "O–H 1.16", "F–H 1.32", "O–H 1.08", "O–H 1.27"]}, {"between": ["the products' complex", "a side reaction's product"], "is_a_saddle": true, "energy_kJ_per_mol": 169.3, "changing_bonds_ang": ["O–H 1.05", "Ge–Si 3.53", "Si–H 2.18"]}]}, "starts_in_the_search": 7625, "series": ["Ge–SiH₃, with OH or SiH₃ on the centre, in which what changes is the number of SiH₃ groups on the centre", "Ge(SiH₃)–SiH₃, with H or OH on the centre, in which what changes is the number of OH groups on the centre", "Ge(SiH₃)–SiH₃, with OH or F on the centre, in which what changes is the number of F groups on the centre", "M(OH)₂ with two M′H₃ groups, one of which leaves, in which what changes is the elements M and M′", "Ge(SiH₃)(OH)₂–SiH₃ with each etchant"], "structures_ang": {"the separate cluster": ["O -0.869 -1.745 0.795", "Ge -0.064 -0.153 0.389", "O 0.074 0.758 1.970", "Si 2.197 -0.765 -0.128", "Si -1.464 1.079 -1.136", "H -1.830 -1.659 0.901", "H -0.764 1.171 2.234", "H 2.761 -1.532 1.010", "H 2.994 0.466 -0.354", "H 2.204 -1.599 -1.355", "H -0.835 2.392 -1.423", "H -1.609 0.303 -2.392", "H -2.795 1.282 -0.510"], "the reactants' complex": ["O -0.694 1.569 0.077", "Ge 0.293 0.299 -0.810", "O 1.212 -0.588 0.513", "Si 2.008 1.339 -2.137", "Si -1.388 -1.173 -1.696", "F 3.016 0.468 1.765", "O -2.188 0.383 2.061", "O -0.579 -1.826 2.087", "H 2.266 0.041 1.251", "H 0.605 -1.091 1.127", "H 2.929 0.285 -2.627", "H 2.739 2.314 -1.292", "H 1.363 2.030 -3.279", "H -2.399 -1.440 -0.646", "H -0.735 -2.436 -2.117", "H -2.024 -0.517 -2.865", "H -0.158 2.313 0.397", "H -3.067 0.208 1.691", "H -1.706 0.876 1.353", "H -1.222 -1.074 2.153", "H -0.272 -1.979 2.993"], "saddle 1": ["O -1.770 -0.352 0.794", "Ge -0.424 -0.707 -0.329", "O 0.614 0.765 -0.227", "Si 0.609 -2.865 -0.379", "Si 2.196 -0.622 2.284", "F -1.183 -0.358 -1.936", "O -2.190 2.204 -2.204", "O -0.526 2.986 -0.488", "H -2.321 -1.130 0.985", "H 1.239 0.553 0.547", "H 0.638 -3.357 1.013", "H -0.215 -3.737 -1.249", "H 1.960 -2.658 -0.939", "H 3.233 -1.722 2.109", "H 1.371 -1.284 3.380", "H 3.017 0.304 3.171", "H -3.111 2.258 -1.901", "H -1.974 1.247 -2.219", "H -1.252 2.741 -1.206", "H 0.007 2.096 -0.327", "H 0.082 3.639 -0.880"], "intermediate 1": ["O -0.124 -0.794 0.432", "Ge 0.787 -0.244 -1.000", "O 1.941 0.957 -0.314", "Si -0.479 0.362 -2.940", "Si -3.227 -0.367 -0.089", "F 1.857 -1.641 -1.339", "O 2.748 0.800 2.255", "O 0.792 -0.681 2.750", "H 0.376 -0.763 1.782", "H 2.495 1.391 -0.984", "H -1.222 -0.846 -3.355", "H 0.489 0.795 -3.973", "H -1.376 1.463 -2.531", "H -3.790 1.037 0.076", "H -4.245 -1.116 0.759", "H -3.812 -0.677 -1.459", "H -1.175 -0.673 0.296", "H 2.544 0.951 1.295", "H 2.684 1.671 2.681", "H 1.638 -0.061 2.633", "H 1.099 -1.563 3.025"], "saddle 2": ["O -0.481 0.725 0.202", "Ge 0.757 0.351 -1.019", "O 2.245 0.077 -0.042", "Si 0.190 -1.250 -2.706", "Si -3.099 -0.905 -0.296", "F 1.090 1.944 -1.776", "O 2.519 0.994 2.484", "O 0.019 1.266 2.566", "H -0.224 1.019 1.549", "H 3.011 -0.202 -0.572", "H -0.021 -2.541 -2.018", "H 1.331 -1.310 -3.649", "H -1.039 -0.757 -3.363", "H -3.840 -1.448 0.914", "H -3.014 -2.181 -1.116", "H -4.261 -0.239 -1.011", "H -1.419 0.159 0.037", "H 2.989 1.844 2.505", "H 2.559 0.687 1.541", "H 1.060 1.181 2.627", "H -0.373 0.587 3.144"], "the products' complex": ["O 1.750 -0.207 1.140", "Ge 1.318 -0.728 -0.491", "O -0.454 -1.043 -0.456", "Si 2.167 0.653 -2.255", "Si -1.675 2.052 -0.802", "F 1.989 -2.390 -0.651", "O 0.329 -1.244 3.179", "O -2.018 -1.206 1.778", "H -0.547 2.072 0.159", "H -0.828 -1.264 -1.325", "H 1.512 0.201 -3.502", "H 3.632 0.453 -2.300", "H 1.812 2.050 -1.923", "H -2.163 3.440 -1.008", "H -2.781 1.221 -0.269", "H -1.211 1.507 -2.102", "H -2.505 -0.374 1.876", "H 1.236 -0.641 1.878", "H -0.575 -1.266 2.774", "H 0.542 -2.169 3.376", "H -1.530 -1.117 0.925"], "saddle 3": ["O 0.303 1.191 0.445", "Ge -1.080 0.035 0.646", "O -1.884 0.373 2.203", "Si -0.805 -2.277 0.118", "Si 2.120 -0.915 2.173", "F -2.206 0.797 -0.552", "O -1.199 1.317 -3.064", "O 0.955 1.868 -1.888", "H 1.051 0.698 0.930", "H -1.774 1.295 2.491", "H -0.470 -2.976 1.376", "H -2.081 -2.767 -0.455", "H 0.290 -2.333 -0.872", "H 1.552 -1.491 3.462", "H 3.417 -0.357 2.744", "H 2.681 -2.205 1.592", "H -1.613 2.076 -3.506", "H -1.752 1.133 -2.275", "H 0.094 1.663 -2.451", "H 0.728 1.577 -0.904", "H 1.675 1.297 -2.213"], "intermediate 2": ["O -0.784 0.733 1.316", "Ge 0.623 0.739 -0.073", "O 1.062 -1.045 0.469", "Si -0.230 0.154 -2.228", "Si 2.545 1.952 0.679", "F -0.225 2.551 -0.349", "O -2.501 -1.126 1.078", "O -0.768 -2.964 0.197", "H -1.252 1.586 1.242", "H 1.456 -1.096 1.354", "H 0.174 -1.217 -2.630", "H 0.269 1.129 -3.229", "H -1.712 0.232 -2.164", "H 3.638 1.036 1.098", "H 2.144 2.799 1.830", "H 3.025 2.816 -0.428", "H -1.968 -1.876 0.693", "H -1.496 -0.020 1.223", "H -3.153 -0.892 0.399", "H -0.817 -3.199 -0.741", "H -0.029 -2.292 0.265"]}, "run_times": ["search by a learned potential (OrbMol-v2) plus a model of solvation, 3 runs (8 to 21 atoms): 35 to 1,154 s each on 16 vCPUs (AMD EPYC, Intel Xeon).", "convergence of saddles, with the descents to their ends, by B3LYP-D4 in C-PCM water, in PySCF, 7 runs (21 atoms): 51 to 1,321 s each on 8 vCPUs (AMD EPYC, Intel Xeon).", "relaxation of the lowest candidates by B3LYP-D4 in C-PCM water, in PySCF, 4 runs (21 atoms): 113 to 477 s each on 8 vCPUs (AMD EPYC, Intel Xeon).", "vibrations by B3LYP-D4 in C-PCM water, in PySCF, 8 runs (13 to 21 atoms): 110 to 649 s each on 16 vCPUs (Intel Xeon).", "def2-TZVPD single points in PySCF, in four functionals in SMD water, and in ωB97M-V also in C-PCM and a vacuum, 13 runs (2 to 21 atoms): 11 to 596 s each on 4 vCPUs (AMD EPYC, Intel Xeon).", "relaxation of the lowest candidates by B3LYP-D4 in C-PCM water, in PySCF, 5 runs (2 to 13 atoms): 12 to 128 s each on 4 vCPUs (AMD EPYC, Intel Xeon).", "vibrations by B3LYP-D4 in C-PCM water, in PySCF, 4 runs (2 to 10 atoms): 7 to 150 s each on 4 vCPUs (AMD EPYC).", "search by a learned potential (OrbMol-v2) plus a model of solvation, 3 runs (2 to 10 atoms): 11 to 65 s each on 4 vCPUs (AMD EPYC)."]}